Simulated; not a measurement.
{"formula": "Pd2SnGe", "space_group": "Pmc2_1", "property": "Mössbauer parameters", "of": {"nucleus": "119Sn"}, "method": {"name": "r²SCAN", "program": "dft", "known_error": "In our tests its isomer shifts missed 27 measured ones by 0.12 mm/s on average, and its splittings were typically a quarter off, and too large for tin(II)."}, "notes": ["The parameters are for atoms at rest. Velocities are for the γ ray of 23.87 keV. The splitting has the sign of eQVzz, for the excited level's tabulated quadrupole moment Q of −132 mb (Stone, IAEA, INDC(NDS)-0833, 2021).", "The isomer shift is against CaSnO₃ or SnO₂, from the density at the nucleus by a straight line that is fitted to the measured shifts of 27 sites. How well it ranks similar crystals hasn't been tested.", "Spin–orbit coupling is left out, which can move the gradients at and beside Sn. In our tests it moved some heavy elements' by next to nothing, and Bi's in Bi₂Se₃ by over half."], "structure": {"cell": {"a": 3.714, "b": 6.479, "c": 5.954}, "sites": [["Pd", "2a", 0, 0.0508, 0], ["Pd", "2b", 0.5, 0.4236, 0.0015], ["Sn", "2a", 0, 0.3342, 0.3226], ["Ge", "2b", 0.5, 0.1592, 0.7004]], "relaxed_in": "r²SCAN", "starting_structure": "a calculated one from the Open Quantum Materials Database"}, "values": {"sites": {"Sn": {"isomer_shift_mm_per_s": 1.9, "quadrupole_splitting_mm_per_s": 0.73, "Vzz_1e21_V_per_m2": -8.61, "asymmetry": 0.34, "Vzz_axis": "towards a neighbouring Pd"}}}, "ground_state": {"method": "r²SCAN", "program": "dft", "energy_above_hull_meV_per_atom": 31, "magnetic_order": "none"}, "notes_on_the_results": {"notes": ["By Löwdin's projections, Sn's valence shell holds 1.43 s and 2.58 p electrons, of which the p orbital along the axis of Vzz holds 0.93 electrons, and the two across it 0.83 each on average. These counts move charge from anions to cations, so they compare only between sites with like neighbours, and to about 0.03 electron. In our tests an imbalance of under 0.2 electron followed the gradient poorly. In a few test crystals an s electron was worth about +3.6 mm/s of shift, and a p electron −0.4.", "The remaining notes are on the crystal's structure and ground state.", "Another structure of this formula, one from Alexandria in space group P2_1/c, lies 25 meV per atom below the crystal."]}, "run_times": {"this_property": ["r²SCAN single point with electric field gradients, 2 runs (8 atoms): 22 s (1,344 k-points) and 28 s (2,700 k-points) on 16 vCPUs.", "r²SCAN single point (8 atoms, 600 k-points): 1.8 min on 4 vCPUs (Intel Xeon).", "Together these used 20 vCPU-minutes."]}}